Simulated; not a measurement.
{"formula": "NbI3BrCl", "space_group": "P-1", "property": "Bader charges", "method": {"name": "r²SCAN+rVV10, with Bader's analysis of the density", "program": "our DFT code", "known_error": "In our tests on over 100 crystals, our DFT code's and VASP's mean charges of an element differed by 0.01 e in the median, and by about 0.3 e at most, in perchlorates, where our DFT code's match a calculation with all the electrons."}, "notes": ["Sites are numbered by element in the order of the structure's list, and are given only where an element's atoms differ by 0.05 e or more.", "A Bader charge is not an oxidation state: in a salt it's usually smaller, and in an alloy it also counts how the atoms share the space.", "Our own script averages the atoms' charges, and gives any maximum of the density on a bond between two like atoms of a non-metal or metalloid to those atoms.", "The values leave out spin–orbit coupling.", "The remaining notes are on the crystal's structure and ground state.", "With spin–orbit coupling a gap in r²SCAN+rVV10 is usually too narrow, so it needn't be nearer the real one than the gap without."], "caution": "The crystal's structure or ground state is in some doubt; see the notes after the results.", "values": {"mean_charges_e": {"Nb": 1.95, "I": -0.32, "Br": -0.44, "Cl": -0.54}, "charges_of_unlike_sites_e": {"I1": -0.29, "I2": -0.4, "I3": -0.28}, "mean_basin_volumes_Å3": {"Nb": 13.3, "I": 43.4, "Br": 34.2, "Cl": 30.9}}, "structure": {"cell": {"a": 6.358, "b": 7.136, "c": 10.417, "alpha": 105.45, "beta": 92.58, "gamma": 111.87}, "sites": [["Nb", "2i", 0.0991, 0.2067, 0.2163], ["I", "2i", 0.1225, 0.8183, 0.5745], ["I", "2i", 0.2838, 0.1701, 0.959], ["I", "2i", 0.4823, 0.5485, 0.3283], ["Br", "2i", 0.0925, 0.5905, 0.8614], ["Cl", "2i", 0.2594, -0.0271, 0.2462]], "relaxed_in": "r²SCAN+rVV10", "starting_structure": "a calculated one from the Open Quantum Materials Database"}, "ground_state": {"method": "r²SCAN+rVV10", "program": "our DFT code", "energy_above_hull_meV_per_atom": 7, "magnetic_order": "none"}, "notes_on_the_results": {"notes": ["The remaining notes are on the crystal's structure and ground state.", "In our tests on crystals of molecules, so narrow a gap in r²SCAN+rVV10 was typically 25 to 40% narrower than HSE06's."]}, "run_times": {"this_property": ["Our DFT code, r²SCAN+rVV10 single point with Bader charges (12 atoms, 100 k-points): 25 s on 16 vCPUs (Intel Xeon)."]}}